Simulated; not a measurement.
{"material": "amorphous SiO₂/largely crystalline HfO₂ with an oxide layer of 50% Ge and 50% La, at 3.6×10¹⁴ cations/cm²", "family": "thinner and thicker dipole layers between amorphous silica and largely crystalline hafnia", "design": {"dopant": "La", "codopant": "Ge", "share": 50, "cations": 4}, "added_cations_1e14_per_cm2": {"Ge": 1.81, "La": 1.81}, "method": "Learned potentials made this structure. NEP89 quenched the two films, and PET-MAD relaxed them, and then, with every mass set to 25 u, melted the middle of the stack at 5000 K, held it at 3200 K for 4.5 ps, cooled it to 1400 K in 9 ps and then to 100 K, and relaxed it. r²SCAN at 500 eV (PAW, Γ point, dipole correction) then relaxed it for up to 12 steps, towards 0.12 eV/Å. Atoms tagged 0 stayed where the potentials put them, and those tagged 2 moved as one body. The undoped stacks' and crystalline oxides' values were calculated beforehand in the DFT code, with the same PAW files. A threshold shift is the vacuum step of a blank, which is the same stack with a layer of HfO₂, less this stack's. The blank's layer has as many cations as this one. What HSE06 adds to the blank is taken from a blank with eight. No cell was tested for whether bonds still join the silica to the hafnia.", "check_against_measurements": "At this dose the method failed its check. With La, Al and Y, mean shifts from the blank were 0.165 V off, where predicting no shift gives 0.166, though the three came out in the measured order. From the stack with no layer, which wasn't the check's zero, they were 0.05 V off. The measured values were interpolated or scaled from other doses, and the other elements and quantities are unchecked at this one. No measured shift was compared for Ge. Measured with La alone, in other stacks: −55 mV for each 10¹⁴/cm² (Suarez-Segovia et al., IEEE Electron Device Letters), and −0.35 V from a cap of unknown dose (Sato et al., VLSI Symposium 2008).", "limits": "There is no silicon channel, gate metal or fixed charge, and the layer was put at the interface by hand. The potentials have no explicit long-range electrostatics. PET-MAD's energies favour large dipoles more than r²SCAN's do, so it probably exaggerates differences between layers. The slab's free faces can set its gap. The melt's height is fixed by an assumed volume for each oxide, which the added thickness mostly repeats.", "note": "This is one small glass. Its step scatters from glass to glass by 0.6 to 1.2 V, depending on the layer, so only the mean of many is a prediction. A state's shares are as the DFT code divides it among the atoms, and another division would give other shares.", "zero_of_the_shifts": "The blank only adds HfO₂ to HfO₂, which should shift nothing, yet its vacuum step lies 0.21 ± 0.05 V from that of the stack with no layer, for an unknown cause. So the zero of these shifts is unsure by about that much, and those from the blank were mostly more negative than the measured ones.", "threshold_shift_of_all_cells_V": {"mean": -0.225, "standard_error": 0.069, "cells": 127, "mean_from_the_stack_with_no_layer": -0.007}, "r2SCAN": {"vacuum_step_hafnia_less_silica_eV": -1.622, "slab_gap_eV": 4.056, "highest_filled_state_shares": {"O": 0.95, "Si": 0.01, "Hf": 0.01, "La": 0.02, "Ge": 0.01}, "lowest_empty_state_shares": {"O": 0.39, "Si": 0.0, "Hf": 0.59, "La": 0.02, "Ge": 0.0}, "threshold_shift_V": 0.225, "largest_force_left_eV_per_angstrom": 0.085, "dopants": {"Ge": {"effective_coordination_number": 4.07, "oxygen_bond_angstrom": 1.776, "share_of_its_oxygens_on_Si": 0.38, "share_of_its_oxygens_on_Hf": 0.5}, "La": {"effective_coordination_number": 5.83, "oxygen_bond_angstrom": 2.452, "share_of_its_oxygens_on_Si": 0.29, "share_of_its_oxygens_on_Hf": 0.79}}, "Si_O_Si_bridges": 42, "oxygens_on_one_Si": 12, "O_O_bonds": 0}, "structure_from_the_learned_potentials": {"cell_angstrom": [10.5, 10.5, 28.0], "elements": "O Si Si Si O O O Si O O O Si Si O Si O Si Si Si O Si O O Si O O O Si Si O O O O O Si O O Si O O Si O O O O Si O O Si O O O O Si O Si O O O Si Si O O Si O O O O O O O O O O O O O O O Hf O O O Hf O O O Hf O O Hf O Hf O O O O Hf O O O Hf O O Hf O O Hf Hf Hf O O O Hf O Hf O O O O O Hf Hf Hf Hf O O O Hf Hf O O Hf O O O Hf Hf Hf O Hf O O O O La O O O O La Ge O O Ge", "tags": "00111100000110111001000110100110001110100111110011010100111110001101111012212111111212121221211121122221122121122121221212122111122212221121222111111111111", "positions_angstrom": [[3.377, 3.662, 5.921], [4.443, 4.417, 6.905], [7.192, 6.614, 8.999], [0.716, 10.262, 14.092], [9.406, 3.529, 16.257], [3.468, 6.56, 14.278], [4.053, 10.207, 8.369], [3.452, 9.07, 7.367], [10.32, 10.194, 5.734], [0.429, 7.787, 7.018], [9.6, 4.135, 7.232], [3.22, 9.536, 12.383], [4.865, 0.142, 9.797], [0.727, 4.237, 5.277], [2.76, 4.025, 12.275], [3.893, 10.166, 11.054], [2.323, 6.806, 13.132], [1.226, 7.245, 8.366], [0.24, 4.218, 8.351], [2.085, 5.507, 12.23], [5.361, 7.169, 6.849], [0.87, 9.965, 8.189], [9.397, 2.346, 5.244], [9.393, 7.707, 10.474], [0.467, 1.089, 10.283], [4.699, 8.564, 6.462], [6.701, 6.063, 12.75], [9.644, 3.925, 5.645], [10.428, 0.563, 8.864], [1.848, 10.282, 12.896], [6.411, 10.125, 10.119], [4.219, 6.012, 6.782], [7.773, 5.666, 7.877], [6.551, 6.678, 5.857], [1.125, 2.537, 10.483], [3.911, 3.893, 11.117], [0.058, 3.61, 9.832], [0.819, 9.331, 6.689], [1.529, 2.991, 11.973], [2.749, 7.837, 8.204], [1.814, 3.294, 6.124], [8.36, 7.669, 9.236], [8.269, 2.647, 14.237], [8.63, 0.559, 15.996], [6.814, 5.701, 10.263], [5.254, 9.149, 14.931], [6.019, 4.172, 6.512], [0.948, 5.666, 8.462], [8.016, 10.32, 10.594], [8.191, 1.054, 11.642], [9.992, 1.498, 7.611], [1.139, 7.238, 14.183], [1.41, 1.772, 5.713], [3.951, 3.024, 9.724], [2.364, 9.515, 6.238], [7.235, 5.285, 6.367], [4.241, 9.631, 13.674], [4.989, 1.774, 9.724], [0.399, 7.74, 9.792], [7.686, 5.442, 11.604], [6.82, 6.674, 14.224], [4.112, 3.984, 8.429], [5.928, 7.349, 8.377], [10.37, 1.303, 6.03], [9.07, 6.358, 11.408], [8.92, 0.036, 9.262], [1.483, 3.366, 7.722], [8.793, 9.01, 11.285], [2.802, 7.992, 12.14], [7.902, 3.868, 11.858], [2.507, 2.325, 9.692], [8.346, 4.826, 5.25], [6.682, 9.185, 18.253], [3.498, 5.31, 20.939], [10.497, 0.06, 20.936], [8.845, 1.267, 19.01], [6.996, 7.838, 20.749], [5.073, 1.142, 19.133], [0.319, 1.663, 16.928], [3.358, 5.306, 18.62], [7.126, 5.274, 17.568], [5.974, 5.928, 15.368], [5.838, 10.471, 15.569], [10.498, 3.836, 22.325], [3.757, 3.346, 16.6], [8.746, 2.543, 22.696], [5.78, 3.576, 14.884], [1.747, 1.173, 21.218], [1.74, 1.232, 19.093], [5.246, 7.795, 22.704], [3.498, 3.835, 22.321], [3.225, 5.999, 16.77], [5.249, 1.172, 21.219], [8.927, 3.97, 19.025], [1.728, 6.453, 19.171], [8.894, 6.808, 19.12], [3.496, 2.584, 20.735], [8.339, 10.277, 17.71], [8.457, 8.147, 16.798], [1.751, 4.983, 22.755], [3.497, 0.057, 20.933], [8.747, 6.428, 21.236], [1.746, 2.542, 22.689], [5.172, 6.729, 19.018], [0.191, 7.637, 18.563], [8.748, 10.239, 22.752], [10.498, 5.312, 20.943], [7.121, 7.182, 18.323], [10.496, 9.092, 22.331], [9.653, 7.708, 15.23], [4.87, 3.968, 18.924], [5.247, 2.542, 22.69], [10.49, 2.588, 20.737], [7.445, 4.11, 15.841], [5.248, 4.982, 22.754], [1.445, 0.074, 17.385], [10.488, 7.839, 20.75], [8.745, 7.796, 22.711], [0.277, 1.311, 14.289], [6.996, 2.586, 20.736], [8.369, 6.298, 14.669], [8.747, 1.176, 21.221], [6.965, 3.59, 18.836], [5.25, 6.424, 21.232], [6.999, 3.835, 22.324], [3.345, 0.682, 17.137], [2.168, 8.652, 17.822], [6.926, 2.694, 17.142], [2.413, 7.662, 15.915], [3.497, 9.091, 22.328], [6.999, 5.311, 20.941], [1.748, 10.238, 22.749], [10.441, 2.852, 18.609], [5.246, 10.238, 22.75], [1.745, 7.796, 22.703], [8.749, 4.984, 22.756], [4.218, 4.806, 15.284], [3.56, 2.307, 18.416], [6.998, 9.09, 22.33], [1.95, 3.801, 18.627], [1.748, 6.425, 21.233], [6.998, 0.058, 20.936], [3.495, 7.836, 20.747], [0.472, 7.058, 16.624], [5.825, 1.842, 12.847], [4.405, 9.365, 18.58], [1.521, 9.693, 15.456], [6.425, 8.23, 14.267], [9.93, 9.278, 14.05], [3.319, 3.768, 13.764], [4.548, 1.625, 14.734], [7.454, 2.315, 12.645], [10.226, 9.567, 18.165], [4.305, 8.456, 16.071], [9.569, 1.947, 15.431]]}, "structure_after_r2SCAN": {"cell_angstrom": [10.5, 10.5, 28.0], "elements": "O Si Si Si O O O Si O O O Si Si O Si O Si Si Si O Si O O Si O O O Si Si O O O O O Si O O Si O O Si O O O O Si O O Si O O O O Si O Si O O O Si Si O O Si O O O O O O O O O O O O O O O Hf O O O Hf O O O Hf O O Hf O Hf O O O O Hf O O O Hf O O Hf O O Hf Hf Hf O O O Hf O Hf O O O O O Hf Hf Hf Hf O O O Hf Hf O O Hf O O O Hf Hf Hf O Hf O O O O La O O O O La Ge O O Ge", "tags": "00111100000110111001000110100110001110100111110011010100111110001101111012212111111212121221211121122221122121122121221212122111122212221121222111111111111", "positions_angstrom": [[3.377, 3.662, 5.921], [4.443, 4.417, 6.905], [7.215, 6.645, 8.982], [1.08, 10.373, 13.997], [9.899, 3.8, 15.73], [3.892, 6.686, 14.105], [4.053, 10.207, 8.369], [3.452, 9.07, 7.367], [10.32, 10.194, 5.734], [0.429, 7.787, 7.018], [9.6, 4.135, 7.232], [3.508, 9.606, 12.291], [4.982, 0.178, 9.688], [0.727, 4.237, 5.277], [2.939, 4.048, 12.245], [4.074, 10.3, 10.982], [2.705, 6.886, 12.993], [1.226, 7.245, 8.366], [0.24, 4.218, 8.351], [2.366, 5.573, 12.153], [5.361, 7.169, 6.849], [0.87, 9.965, 8.189], [9.397, 2.346, 5.244], [9.437, 7.715, 10.424], [0.489, 1.124, 10.268], [4.699, 8.564, 6.462], [6.912, 6.035, 12.767], [9.644, 3.925, 5.645], [10.428, 0.563, 8.864], [2.133, 10.331, 12.759], [6.498, 10.116, 10.023], [4.219, 6.012, 6.782], [7.773, 5.666, 7.877], [6.551, 6.678, 5.857], [1.199, 2.556, 10.476], [4.073, 3.83, 11.093], [0.111, 3.62, 9.842], [0.819, 9.331, 6.689], [1.657, 3.074, 11.945], [2.749, 7.837, 8.204], [1.814, 3.294, 6.124], [8.409, 7.682, 9.18], [8.542, 2.625, 14.058], [9.176, 0.737, 15.93], [6.848, 5.773, 10.274], [5.672, 9.302, 14.734], [6.019, 4.172, 6.512], [0.948, 5.666, 8.462], [8.072, 10.292, 10.55], [8.319, 1.042, 11.546], [9.992, 1.498, 7.611], [1.564, 7.365, 14.065], [1.41, 1.772, 5.713], [4.03, 2.993, 9.69], [2.364, 9.515, 6.238], [7.235, 5.285, 6.367], [4.55, 9.724, 13.56], [5.116, 1.797, 9.571], [0.445, 7.77, 9.781], [7.804, 5.446, 11.537], [7.19, 6.804, 14.142], [4.112, 3.984, 8.429], [5.928, 7.349, 8.377], [10.37, 1.303, 6.03], [9.177, 6.346, 11.321], [8.964, -0.033, 9.219], [1.483, 3.366, 7.722], [8.81, 8.98, 11.268], [3.161, 8.056, 11.986], [8.052, 3.873, 11.706], [2.583, 2.295, 9.695], [8.346, 4.826, 5.25], [7.287, 9.319, 18.142], [4.202, 5.46, 20.791], [11.2, 0.209, 20.788], [9.423, 1.416, 18.914], [7.7, 7.987, 20.601], [5.739, 1.269, 18.967], [0.871, 1.938, 16.807], [4.11, 5.503, 18.457], [7.799, 5.394, 17.412], [6.391, 6.12, 15.362], [6.293, 10.622, 15.334], [11.201, 3.986, 22.177], [4.347, 3.576, 16.536], [9.449, 2.692, 22.548], [6.201, 3.768, 14.656], [2.451, 1.322, 21.071], [2.376, 1.394, 18.952], [5.95, 7.944, 22.556], [4.202, 3.984, 22.174], [3.745, 6.18, 16.622], [5.952, 1.321, 21.071], [9.661, 4.108, 18.779], [2.452, 6.631, 19.024], [9.575, 6.985, 18.965], [4.199, 2.733, 20.587], [8.919, 10.452, 17.64], [8.949, 8.243, 16.619], [2.455, 5.132, 22.608], [4.201, 0.206, 20.785], [9.451, 6.578, 21.088], [2.45, 2.692, 22.541], [5.815, 6.857, 18.841], [0.897, 7.822, 18.452], [9.451, 10.388, 22.605], [11.202, 5.462, 20.795], [7.808, 7.309, 18.133], [11.2, 9.241, 22.183], [10.131, 7.753, 15.085], [5.587, 4.098, 18.784], [5.951, 2.691, 22.543], [11.193, 2.737, 20.59], [7.91, 4.264, 15.612], [5.951, 5.131, 22.606], [1.973, 0.298, 17.221], [11.192, 7.988, 20.602], [9.448, 7.945, 22.563], [0.687, 1.435, 14.134], [7.7, 2.735, 20.588], [8.758, 6.428, 14.497], [9.45, 1.325, 21.073], [7.689, 3.703, 18.645], [5.953, 6.573, 21.084], [7.702, 3.984, 22.176], [3.894, 0.885, 16.974], [2.709, 8.862, 17.668], [7.534, 2.841, 16.938], [2.898, 7.813, 15.768], [4.201, 9.24, 22.18], [7.703, 5.46, 20.793], [2.452, 10.387, 22.602], [11.246, 3.062, 18.524], [5.95, 10.387, 22.602], [2.448, 7.945, 22.555], [9.453, 5.133, 22.609], [4.656, 4.963, 15.111], [4.233, 2.477, 18.304], [7.701, 9.239, 22.182], [2.654, 3.972, 18.572], [2.451, 6.574, 21.085], [7.702, 0.207, 20.788], [4.199, 7.985, 20.599], [0.994, 7.211, 16.515], [6.012, 1.911, 12.704], [5.018, 9.523, 18.36], [1.965, 9.869, 15.328], [6.807, 8.357, 14.055], [10.305, 9.382, 13.992], [3.565, 3.86, 13.728], [4.923, 1.78, 14.658], [7.652, 2.34, 12.525], [10.795, 9.724, 18.006], [4.786, 8.614, 15.924], [9.974, 2.128, 15.208]]}, "run_times": ["melt and quench of 2 cells with the learned potential PET-MAD, 64 runs (155 atoms): 2,180 to 5,433 s each on 4 vCPUs (AMD EPYC, Intel Xeon).", "r²SCAN relaxation, 128 runs (155 atoms): 104 to 811 s each on 16 vCPUs (AMD EPYC, Intel Xeon).", "HSE06 single point, 4 runs (155 atoms): 494 to 588 s each on 16 vCPUs (AMD EPYC)."]}